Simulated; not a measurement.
{"material": "amorphous Si₇₀Sr₃₀ oxynitride with 18% N", "nominal_atomic_percent": {"N": 10.97, "O": 49.96, "Si": 27.35, "Sr": 11.72}, "how_its_cells_were_made": "The learned potential PET-MAD-S 1.6 cooled 6 melts of about 98 atoms (starting temperature 4100 to 4200 K) at 89 to 93 K/ps, with its pressure corrected to DFT's, to 45% of their starting temperature, and then to 300 K in a few ps. VASP, in r²SCAN+rVV10 without spin, then relaxed each glass's atoms and volume at 0 K. Springs kept the hot anions from pairing. So fast a quench leaves more disorder than a real glass has, and the composition may really crystallise or unmix.", "cell": "Number 1 of 6. One cell's values scatter about the glass's.", "atoms_in_the_cell": {"N": 10, "O": 48, "Si": 26, "Sr": 11}, "structure": {"method": "A learned potential's quench, last relaxed in r²SCAN+rVV10 by our DFT code.", "cubic_cell_side_angstrom": 11.159, "positions_angstrom": {"N": [[6.71, 3.92, 2.25], [10.06, 8.49, 6.88], [8.04, 5.73, 3.66], [4.8, 9.24, 4.36], [5.58, 4.8, 10.85], [4.3, 10.12, 1.53], [7.2, 2.5, 10.99], [5.86, 3.87, 8.52], [9.24, 0.37, 0.3], [8.19, 6.9, 5.81]], "O": [[0.22, 3.09, 8.62], [8.89, 0.78, 5.21], [9.84, 7.86, 3.51], [10.4, 5.82, 10.71], [4.58, 2.86, 6.29], [2.85, 8.46, 9.51], [0.64, 6.66, 8.69], [3.22, 3.63, 9.56], [7.09, 2.28, 6.37], [1.23, 9.82, 7.11], [9.02, 1.85, 9.17], [1.65, 0.41, 9.21], [5.61, 9.35, 10.35], [10.84, 10.32, 4.94], [1.82, 6.5, 11.02], [5.71, 6.63, 4.39], [4.68, 0.58, 10.57], [7.57, 8.94, 7.68], [1.1, 8.13, 5.24], [4.16, 7.56, 0.42], [4.89, 7.65, 6.7], [1.32, 6.17, 3.47], [8.18, 9.5, 5.14], [1.45, 4.99, 5.97], [5.07, 10.8, 8.1], [10.33, 1.67, 2.64], [1.94, 1.09, 6.53], [8.37, 7.44, 10.09], [8.19, 5.92, 1.02], [9.58, 4.11, 2.1], [9.18, 10.58, 2.9], [3.23, 0.09, 3.75], [0.4, 3.62, 3.85], [5.15, 1.72, 1.69], [8.95, 3.17, 4.42], [6.57, 4.74, 6.02], [3.3, 7.02, 4.77], [10.38, 5.66, 4.98], [8.19, 4.78, 9.73], [9.6, 2.83, 6.82], [3.89, 6.1, 9.24], [2.41, 8.74, 2.95], [6.38, 8.22, 1.51], [7.21, 0.08, 9.7], [10.73, 0.59, 7.7], [7.67, 1.43, 2.27], [11.09, 8.41, 10.71], [2.6, 1.02, 1.0]], "Si": [[9.25, 6.7, 4.38], [8.44, 8.49, 6.43], [4.17, 0.64, 0.97], [7.02, 5.92, 5.02], [3.76, 9.83, 3.21], [5.6, 10.84, 9.57], [6.61, 2.45, 1.5], [0.39, 6.92, 10.25], [10.08, 3.16, 3.27], [4.76, 7.77, 5.11], [8.78, 6.0, 10.65], [4.53, 4.54, 9.57], [8.18, 1.21, 10.41], [5.19, 8.88, 0.71], [0.71, 5.12, 4.58], [3.16, 7.14, 10.34], [0.13, 9.17, 6.06], [10.23, 2.09, 8.15], [8.56, 2.26, 5.71], [1.22, 0.22, 7.68], [9.09, 0.74, 1.91], [2.0, 7.57, 4.0], [6.78, 3.91, 10.05], [9.24, 10.52, 4.54], [8.08, 4.8, 2.25], [5.96, 3.44, 6.83]], "Sr": [[6.15, 7.45, 8.73], [2.51, 7.43, 7.31], [5.33, 5.95, 1.93], [1.83, 9.99, 11.03], [8.76, 8.47, 1.47], [2.47, 3.3, 7.3], [9.39, 9.56, 9.16], [4.79, 0.28, 5.88], [10.19, 5.45, 7.49], [1.27, 1.05, 4.16], [1.49, 2.51, 10.65]]}}, "density": {"method": "The volume that VASP's r²SCAN+rVV10 gave after the learned potential's quench.", "known_error": "It was 4% from the measured density (root mean square) in 45 oxide glasses and dense films.", "g_per_cm3": 3.11}, "thermal_conductivity": {"method": "Calculated by the harmonic theory of Allen and Feldman, in r²SCAN+rVV10 without spin, by our plane-wave PAW DFT code. That relaxed the cell's atoms again at its volume, to 0.003 eV/Å, and found its force constants by perturbation theory, at 500 eV and Γ. They were interpolated to 4×4×4 wavevectors, with the long-ranged forces of the Born charges. A mode's diffusivity sums its couplings to the others by the heat flux, and we gave that sum's delta function a Gaussian's standard deviation of 1.4 meV, which is four spacings of the lower half of the modes. The modes have Bose–Einstein statistics, and the structure is frozen at every temperature. Anharmonicity, the long free paths of sound waves, any electrons' heat and a film's interfaces are left out.", "known_error": "It usually reads low, and it failed its check on films. For about 55 bulk oxide glasses at room temperature, it gave a median 0.8 of the measured value, and 0.65 to 1.1 for eight in ten. About a quarter of those were measured as diffusivities, which we multiplied by our own heat capacities. For 19 oxide and nitride films the median was 0.8 too, but that range was 0.5 to 1.6, and it predicted the changes between one laboratory's films no better than assuming none. In–Zn and In–Ga–Zn oxides read 0.45 to 0.75, and no oxide of Hf or Zr could be checked. Other temperatures are nearly unchecked, and the cold values can be much lower still, as Si₃N₄'s was at 100 K.", "at_300_k_w_per_m_k": 0.693, "along_x_y_and_z_at_300_k_w_per_m_k": [0.739, 0.711, 0.628], "by_temperature_w_per_m_k": {"100 K": 0.367, "150 K": 0.493, "200 K": 0.581, "250 K": 0.645, "300 K": 0.693, "400 K": 0.758, "500 K": 0.799, "600 K": 0.825}}, "dielectric_response": {"method": "Perturbation theory in r²SCAN+rVV10 by our DFT code, on a shifted 2×2×2 mesh, with the ions' part from the harmonic modes at Γ. One soft mode can dominate that part in a cell.", "known_error": "These weren't themselves checked against measurements. In 356 oxide cells both constants were a median 2% above those of a method in VASP, whose static constant erred by about 25% against measured oxides. That one was 1.6 to 1.8 times too high for five of nine films with much La or Zr, and only 0.4 to 0.6 of the four highest measured constants, those of Nb₂O₅, SrTa₂O₆, LaLuO₃ and a bismuth borate.", "electronic_dielectric_constant": 2.68, "static_dielectric_constant": 9.63, "mean_born_charges_e": {"N": -2.08, "O": -1.79, "Si": 3.07, "Sr": 2.44}}, "run_times": ["r²SCAN+rVV10 relaxation, perturbation theory with a field and Allen–Feldman sums in our DFT code (95 atoms): 451 s on 16 vCPUs (AMD EPYC)."]}